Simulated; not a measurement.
{"formula": "SrCu3Sn4O12", "space_group": "Im-3", "property": "core-level shift in X-ray photoemission", "of": {"line": "Sn 3d", "reference": "white tin, in space group 141"}, "method": {"name": "r²SCAN without spin–orbit coupling, with a core electron taken out of one atom in a supercell of 80 atoms, and the valence electrons relaxed (ΔSCF). Our own script subtracts the reference crystal's result", "program": "VASP 6.6.1, with our DFT code and pydefect 0.10.1 for a charged supercell's images", "known_error": "Our only tests on magnets were ten lines of Fe, Co, Ni, NiO, Co₃Sn₂S₂, CuBi₂O₄ and VN (to which r²SCAN gives moments), of which divalent Cu's lay 1.5 eV below the measured one, and the others from 0.7 below to 0.4 above, while in ionic oxides without moments most lines were about 1 eV too high."}, "notes": ["The hole leaves the supercell charged. The screening part includes a correction of +0.40 eV for its periodic images, with the electrons' permittivity of 5.3 that our DFT code gives in PBEsol+U.", "Counted from the valence band's top, as the known error's measurements of such crystals are too, a shift tells as much of that top as of the atom's charge. Counted from the Fermi level, as most spectra are, the line would lie higher by up to that top's real distance from the conduction band. The top is r²SCAN's, whose error differs between kinds of state, so a small shift between two crystals with unlike tops may be the functional's.", "A positive shift is a higher binding energy than the reference's. The initial-state part is from the level's depth in the ground state, and the screening part is positive where the hole is screened less well than in the reference. Satellites, vibrations and surfaces are left out.", "The level's depth is from the crystal's own cell, and the screening part from two runs of the supercell with the same settings, with the hole and without. There the hole's atom is a species of its own, and the others may have softer PAW files.", "The reference was calculated at its measured structure.", "The remaining notes are on the crystal's structure and ground state.", "r²SCAN can choose the wrong magnetic order, or give one to a crystal that really has none."], "caution": "The crystal's structure or ground state is in some doubt; see the notes after the results.", "structure": {"cell": {"a": 7.695}, "sites": [["Sr", "2a", 0, 0, 0], ["Cu", "6b", 0, 0.5, 0.5], ["Sn", "8c", 0.25, 0.25, 0.25], ["O", "24g", 0, 0.1726, 0.3097]], "relaxed_in": "r²SCAN", "starting_structure": "a calculated one from the Materials Project"}, "values": {"binding_energy_from_the_valence_band_top_eV": 485.04, "binding_energy_shift_eV": 0.14, "initial_state_part_eV": -1.45, "screening_part_eV": 1.59, "counted_from": "the valence band's top", "reference_counted_from": "the Fermi level"}, "ground_state": {"method": "r²SCAN", "program": "our DFT code", "energy_above_hull_meV_per_atom": 23, "magnetic_order": "ferromagnetic"}, "notes_on_the_results": {"notes": ["The spins were started in the crystal's ferromagnetic order. The reference, white tin, is calculated with no moments allowed, so any shift includes what the moments themselves do.", "The remaining notes are on the crystal's structure and ground state.", "Without a U, the gap in r²SCAN of a compound with moments on an open d shell can be several times too narrow."]}, "run_times": {"this_property": ["Our DFT code, PBEsol+U DFPT permittivity and Born charges with their ground state (20 atoms, 5×5×5 k-mesh, 6×6×6 k-mesh for the field's response in a reduced basis, spin-polarised): 2.4 min on 16 vCPUs (AMD EPYC).", "pydefect, image-charge correction: 2 s on 4 vCPUs (AMD EPYC).", "Its runs, timed or not, include those on its reference."]}}